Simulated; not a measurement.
{"formula": "KVSe2", "space_group": "R-3m", "property": "Bader charges", "method": {"name": "r²SCAN, with Bader's analysis of the density", "program": "our DFT code", "known_error": "In our tests on over 100 crystals, our DFT code's and VASP's mean charges of an element differed by 0.01 e in the median, and by about 0.3 e at most, in perchlorates, where our DFT code's match a calculation with all the electrons."}, "notes": ["A Bader charge is not an oxidation state: in a salt it's usually smaller, and in an alloy it also counts how the atoms share the space.", "Our own script averages the atoms' charges, and gives any maximum of the density on a bond between two like atoms of a non-metal or metalloid to those atoms.", "The remaining notes are on the crystal's structure and ground state.", "r²SCAN can choose the wrong magnetic order, or give one to a crystal that really has none."], "caution": "The crystal's structure or ground state is in some doubt; see the notes after the results.", "values": {"mean_charges_e": {"K": 0.78, "V": 1.46, "Se": -1.12}, "mean_basin_volumes_Å3": {"K": 20.7, "V": 11.1, "Se": 32.0}}, "structure": {"cell": {"a": 3.865, "c": 22.21}, "sites": [["K", "3a", 0, 0, 0], ["V", "3b", 0, 0, 0.5], ["Se", "6c", 0, 0, 0.2283]], "relaxed_in": "r²SCAN", "starting_structure": "a calculated one from the Alexandria database"}, "ground_state": {"method": "r²SCAN", "program": "our DFT code", "energy_above_hull_meV_per_atom": 32, "magnetic_order": "ferromagnetic", "kind_of_order_is_decided_in_this_method": false}, "notes_on_the_results": {"notes": ["The remaining notes are on the crystal's structure and ground state.", "Learned potentials relaxed some other structures of this formula and put them higher, and DFT didn't calculate them, so one may still be lower.", "The magnetic order is undecided, since the lowest states are too close to rank with confidence.", "The gap depends on the order: in r²SCAN and on the same k-points, another state, with opposed spins and no net moment, has a gap that is 0.05 eV wider.", "Calculated moments can open a gap as narrow as this crystal's in one that is really a metal, as r²SCAN's do in TaSe₂, though a real gap may also be wider."]}, "run_times": {"this_property": ["Our DFT code, r²SCAN single point with Bader charges (4 atoms, 400 k-points, spin-polarised): 1.7 min on 4 vCPUs (Intel Xeon)."]}}